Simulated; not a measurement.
{"material": "amorphous ScYO₃ on GaN", "family": "amorphous insulators on GaN and silicon carbide", "design": {"channel": "GaN", "host": "Y", "guest": "Sc", "share": 0.5, "nitrogen": 0}, "what": "one cell of amorphous ScYO₃", "formula": "Sc20Y20O60", "method": "Quenched from the melt with the learned potential PET-MAD, which also gave the vibrations, and relaxed with its cell in r²SCAN (our DFT code). The gap with vibrations is from one snapshot, so its difference from the gap at rest is noisy. A gap is at Γ. It passes over one filled level for every 20 anions, and up to as many empty ones that are spread over fewer than ten atoms. The optical permittivity is from r²SCAN in VASP.", "check_against_measurements": {"summary": "Barriers for holes were compared with 18 photoemission values from three groups, mostly of simple oxides on GaN. A change of insulator within one group's values was 0.63 eV off, against 1.03 eV for predicting no change, but among the metal oxides alone it was hardly better than predicting no change. Barriers for electrons failed the same check (1.6 eV off, no better than no change), and oxynitrides, the interface's own dipole and the other properties are unchecked.", "properties": {"barrier for holes": {"bar": "missed, with an error in a change of 0.63 eV, where 0.5 was allowed and predicting no change gives 1.03", "least_change_taken_as_resolved": "0.65 eV"}}, "failed": {"barrier for electrons": "an error in a change of 1.63 eV, against a bar of 0.50 and 1.60 for predicting no change"}}, "known_limit": "Against 12 measured cases on GaN and SiC, ten of this method's conduction edges were within about 0.8 eV, as often high as low. MgO's was about 3 eV too low, and that of an oxide of Al and Ti 1.5 eV too high. So a change in the barrier for electrons between insulators was no better than predicting none.", "caveats": ["By our own rule, a cell is partly crystallised if its cations' strongest Bragg peak is over half a perfect crystal's. Glassy ones have 0.15 to 0.4 of it, and some lie between.", "The hybrid's gaps of these glasses can miss those of real films by about 2 eV either way. Silica's is 9.9 eV against a measured 8.9 (Afanas'ev and Stesmans, 2000), and MgO's barriers on GaN are 2.3 eV for holes and 0.1 for electrons, against a measured 1.2 and 2.8 (Supardan and colleagues, 2019)."], "quench_ps": 14.1, "partly_crystallised": false, "density_g_cm3": 4.296, "optical_permittivity_zz": 3.947, "gap_ev": {"r2scan": 4.149, "hse06": 5.15, "dielectric_dependent_pbe0": 5.922, "dielectric_dependent_pbe0_with_vibrations": 5.727}, "cations": {"Sc": {"anions_around": 5.6, "median_bond_angstrom": 2.096}, "Y": {"anions_around": 6.35, "median_bond_angstrom": 2.284}}, "largest_force_left_ev_angstrom": 0.026, "structure_from_learned_potential": {"lattice_angstrom": [[11.216, 0.0, 0.0], [0.0, 11.216, 0.0], [0.0, 0.0, 11.216]], "sites_fractional": [["O", 0.1848, 0.4196, 0.9758], ["Sc", 0.2597, 0.1937, 0.6054], ["Sc", 0.3687, 0.4358, 0.4726], ["Sc", 0.608, 0.1228, 0.2151], ["O", 0.1587, 0.8566, 0.438], ["O", 0.6325, 0.0401, 0.5575], ["O", 0.1913, 0.2382, 0.7762], ["Sc", 0.0207, 0.7385, 0.0892], ["Sc", 0.195, 0.2299, 0.9789], ["Y", 0.0322, 0.8935, 0.5912], ["O", 0.3157, 0.828, 0.0139], ["O", 0.9178, 0.3259, 0.3992], ["Sc", 0.4953, 0.9337, 0.6651], ["Y", 0.4941, 0.1655, 0.9367], ["O", 0.3936, 0.8027, 0.754], ["O", 0.0158, 0.4799, 0.7597], ["O", 0.9654, 0.7547, 0.282], ["O", 0.5596, 0.6672, 0.9227], ["Sc", 0.7532, 0.3744, 0.4451], ["O", 0.5657, 0.2542, 0.1051], ["Y", 0.9937, 0.159, 0.4699], ["Sc", 0.7785, 0.8574, 0.7821], ["O", 0.0995, 0.468, 0.3247], ["O", 0.6408, 0.2438, 0.3551], ["O", 0.6415, 0.7996, 0.679], ["Y", 0.2868, 0.6991, 0.6069], ["O", 0.3248, 0.1221, 0.0306], ["Y", 0.129, 0.6668, 0.3541], ["O", 0.7024, 0.7236, 0.4308], ["Sc", 0.7525, 0.6485, 0.5926], ["O", 0.7002, 0.3014, 0.6124], ["O", 0.1921, 0.1847, 0.4361], ["Y", 0.7505, 0.3104, 0.0036], ["O", 0.4394, 0.8097, 0.5151], ["O", 0.2244, 0.6209, 0.7832], ["O", 0.0538, 0.6987, 0.9165], ["O", 0.2215, 0.3868, 0.5832], ["Sc", 0.2344, 0.7769, 0.8652], ["O", 0.6592, 0.553, 0.7076], ["O", 0.5702, 0.0315, 0.7977], ["O", 0.8727, 0.0057, 0.7612], ["Y", 0.7197, 0.1407, 0.727], ["Y", 0.9076, 0.0301, 0.9785], ["O", 0.8131, 0.4781, 0.8893], ["Y", 0.4911, 0.679, 0.3758], ["O", 0.8473, 0.502, 0.5593], ["Sc", 0.683, 0.9098, 0.097], ["O", 0.4473, 0.0992, 0.3245], ["O", 0.6357, 0.2702, 0.8465], ["Sc", 0.5255, 0.671, 0.7537], ["O", 0.8828, 0.6226, 0.0804], ["O", 0.3833, 0.052, 0.5731], ["Y", 0.0413, 0.9541, 0.2782], ["O", 0.9283, 0.3524, 0.0857], ["O", 0.0951, 0.0733, 0.6236], ["O", 0.8655, 0.2412, 0.8335], ["O", 0.4146, 0.8259, 0.2536], ["O", 0.5333, 0.4932, 0.4298], ["O", 0.9934, 0.1379, 0.2732], ["Sc", 0.0044, 0.3129, 0.2363], ["O", 0.0632, 0.1264, 0.9352], ["O", 0.9138, 0.9756, 0.4552], ["O", 0.4145, 0.5431, 0.671], ["O", 0.4342, 0.2872, 0.5705], ["O", 0.7372, 0.4787, 0.3063], ["Sc", 0.2768, 0.1928, 0.2811], ["Y", 0.559, 0.4118, 0.2365], ["Y", 0.2479, 0.4683, 0.1737], ["Y", 0.0416, 0.4416, 0.5233], ["O", 0.8861, 0.7529, 0.6773], ["Sc", 0.7198, 0.6027, 0.9868], ["Y", 0.4608, 0.7137, 0.0863], ["O", 0.7518, 0.0982, 0.0676], ["Sc", 0.5255, 0.1663, 0.4788], ["O", 0.6595, 0.4742, 0.0761], ["Sc", 0.3509, 0.9652, 0.119], ["O", 0.0887, 0.6372, 0.5548], ["O", 0.3109, 0.6096, 0.4285], ["Sc", 0.0421, 0.6551, 0.7367], ["Y", 0.7304, 0.9188, 0.4422], ["O", 0.231, 0.0101, 0.2464], ["Sc", 0.0252, 0.1715, 0.7615], ["O", 0.9641, 0.2812, 0.6252], ["O", 0.5279, 0.9917, 0.0814], ["O", 0.6544, 0.7329, 0.1472], ["O", 0.0089, 0.9147, 0.0943], ["O", 0.362, 0.3533, 0.3068], ["O", 0.1477, 0.8209, 0.7179], ["Y", 0.9963, 0.4924, 0.9663], ["O", 0.7866, 0.8576, 0.9551], ["O", 0.1585, 0.6445, 0.1576], ["O", 0.4061, 0.3231, 0.8447], ["Y", 0.5417, 0.3861, 0.7125], ["Y", 0.7965, 0.6492, 0.2594], ["Sc", 0.8466, 0.3967, 0.7266], ["O", 0.1737, 0.2796, 0.1637], ["Y", 0.3379, 0.9414, 0.4049], ["O", 0.4287, 0.5605, 0.1902], ["O", 0.698, 0.968, 0.2671], ["Y", 0.2552, 0.4291, 0.7808]]}, "structure_after_r2scan": {"lattice_angstrom": [[11.201, -0.149, -0.071], [-0.149, 11.285, -0.163], [-0.071, -0.163, 11.126]], "sites_fractional": [["O", 0.1884, 0.4214, 0.9789], ["Sc", 0.2602, 0.1943, 0.6055], ["Sc", 0.3715, 0.4381, 0.4789], ["Sc", 0.6105, 0.1256, 0.2159], ["O", 0.1578, 0.8513, 0.4381], ["O", 0.6316, 0.0407, 0.5562], ["O", 0.1915, 0.2388, 0.7776], ["Sc", 0.0192, 0.7403, 0.0865], ["Sc", 0.2004, 0.2323, 0.9784], ["Y", 0.0311, 0.8925, 0.5908], ["O", 0.3166, 0.8268, 0.0158], ["O", 0.9185, 0.319, 0.4001], ["Sc", 0.4941, 0.9348, 0.6631], ["Y", 0.4937, 0.1684, 0.9387], ["O", 0.3933, 0.8045, 0.7529], ["O", 0.021, 0.4773, 0.7628], ["O", 0.9622, 0.7516, 0.2775], ["O", 0.5505, 0.6565, 0.9198], ["Sc", 0.7571, 0.3699, 0.4485], ["O", 0.5721, 0.258, 0.1074], ["Y", 0.9939, 0.1549, 0.4684], ["Sc", 0.783, 0.8571, 0.7767], ["O", 0.0985, 0.4624, 0.3266], ["O", 0.6377, 0.2473, 0.3593], ["O", 0.6409, 0.8038, 0.6748], ["Y", 0.2834, 0.7001, 0.6029], ["O", 0.3266, 0.1267, 0.0399], ["Y", 0.1207, 0.6623, 0.3523], ["O", 0.7016, 0.7221, 0.4247], ["Sc", 0.7512, 0.6426, 0.5859], ["O", 0.7002, 0.3017, 0.6178], ["O", 0.1925, 0.1832, 0.4333], ["Y", 0.7529, 0.3139, 0.009], ["O", 0.4361, 0.8118, 0.5136], ["O", 0.2249, 0.622, 0.7786], ["O", 0.057, 0.7001, 0.9138], ["O", 0.222, 0.3839, 0.5853], ["Sc", 0.2358, 0.7777, 0.8628], ["O", 0.6594, 0.5606, 0.7107], ["O", 0.5653, 0.0371, 0.798], ["O", 0.8753, 0.0072, 0.756], ["Y", 0.7185, 0.1409, 0.7291], ["Y", 0.9085, 0.0352, 0.9839], ["O", 0.8136, 0.4736, 0.8892], ["Y", 0.4874, 0.6801, 0.3742], ["O", 0.8501, 0.4978, 0.5667], ["Sc", 0.6823, 0.914, 0.0954], ["O", 0.4461, 0.0984, 0.3215], ["O", 0.6361, 0.2717, 0.85], ["Sc", 0.5235, 0.6743, 0.7494], ["O", 0.879, 0.629, 0.0691], ["O", 0.3837, 0.054, 0.5722], ["Y", 0.0402, 0.9512, 0.2788], ["O", 0.931, 0.3601, 0.0903], ["O", 0.0973, 0.0726, 0.621], ["O", 0.8676, 0.2401, 0.8384], ["O", 0.416, 0.8282, 0.2526], ["O", 0.534, 0.5013, 0.4346], ["O", 0.9926, 0.1327, 0.2689], ["Sc", 0.0064, 0.3085, 0.2373], ["O", 0.0655, 0.1273, 0.9358], ["O", 0.913, 0.9714, 0.4532], ["O", 0.4139, 0.5421, 0.6672], ["O", 0.4359, 0.2892, 0.5723], ["O", 0.7404, 0.478, 0.3164], ["Sc", 0.2779, 0.1905, 0.2768], ["Y", 0.5593, 0.4132, 0.2416], ["Y", 0.2482, 0.4672, 0.1806], ["Y", 0.0443, 0.4366, 0.5245], ["O", 0.8865, 0.7494, 0.6731], ["Sc", 0.7166, 0.5999, 0.9761], ["Y", 0.4593, 0.7117, 0.0854], ["O", 0.7533, 0.1044, 0.0712], ["Sc", 0.5244, 0.166, 0.4808], ["O", 0.6673, 0.4842, 0.0862], ["Sc", 0.3546, 0.9665, 0.1214], ["O", 0.0877, 0.6319, 0.5526], ["O", 0.3068, 0.6052, 0.4238], ["Sc", 0.0401, 0.6529, 0.7343], ["Y", 0.727, 0.9161, 0.4409], ["O", 0.2293, 0.0055, 0.2459], ["Sc", 0.024, 0.168, 0.762], ["O", 0.9632, 0.2757, 0.6267], ["O", 0.5295, 0.9967, 0.0803], ["O", 0.6524, 0.7394, 0.1411], ["O", 0.0039, 0.9143, 0.0935], ["O", 0.3648, 0.3523, 0.309], ["O", 0.1459, 0.8194, 0.7163], ["Y", 0.0017, 0.4951, 0.9698], ["O", 0.7838, 0.8653, 0.9507], ["O", 0.1483, 0.6336, 0.1541], ["O", 0.4066, 0.3268, 0.8489], ["Y", 0.5444, 0.3885, 0.7192], ["Y", 0.7895, 0.6436, 0.2473], ["Sc", 0.8518, 0.3914, 0.7285], ["O", 0.1738, 0.2793, 0.1637], ["Y", 0.3357, 0.9407, 0.4034], ["O", 0.4317, 0.5622, 0.1938], ["O", 0.6977, 0.9743, 0.2682], ["Y", 0.2556, 0.4316, 0.7839]]}, "run_times": ["r²SCAN and HSE06 on the channel's crystal in our DFT code (4 atoms): 11 s on 16 vCPUs (Intel Xeon).", "melt, quench and vibrations of the glass with PET-MAD, 6 runs (100 atoms): 1,968 to 2,043 s each on 4 vCPUs (AMD EPYC).", "r²SCAN relaxation of the glass in our DFT code, 6 runs (100 atoms): 74 to 296 s each on 16 vCPUs (AMD EPYC).", "levels of the glass in our DFT code, once with HSE06 and twice with dielectric-dependent PBE0, 6 runs (100 atoms): 212 to 437 s each on 16 vCPUs (AMD EPYC, Intel Xeon).", "melt and quench of the insulator on the channel with PET-MAD, 10 runs (282 atoms): 798 to 1,576 s each on 16 vCPUs (AMD EPYC, Intel Xeon).", "r²SCAN relaxation of the stack in our DFT code, 10 runs (372 atoms): 363 to 992 s each on 16 vCPUs (AMD EPYC, Intel Xeon)."]}